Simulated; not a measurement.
{"material": "amorphous SiO₂/largely crystalline HfO₂ with an oxide layer of 75% Sn and 25% Al", "family": "dipole layers between amorphous silica and largely crystalline hafnia", "design": {"dopant": "Sn", "codopant": "Al", "share": 25}, "added_cations_1e14_per_cm2": {"Al": 1.81, "Sn": 5.44}, "method": "Learned potentials made this structure. NEP89 quenched the two films, and PET-MAD relaxed them, and then, with every mass set to 25 u, melted the middle of the stack at 5000 K, held it at 3200 K for 4.5 ps, cooled it to 1400 K in 9 ps and then to 100 K, and relaxed it. r²SCAN at 500 eV (PAW, Γ point, dipole correction) then relaxed it for up to 12 steps, towards 0.12 eV/Å. Atoms tagged 0 stayed where the potentials put them, and those tagged 2 moved as one body. The undoped stacks' and crystalline oxides' values were calculated beforehand in the DFT code, with the same PAW files. A threshold shift is the vacuum step of a blank, which is the same stack with a layer of HfO₂, less this stack's.", "check_against_measurements": "This method missed its check: for six elements, differences between mean shifts were 0.32 V off, where 0.25 was allowed and predicting no change gives 0.44. That supports a large change's direction, and not its size. The other quantities are unchecked. Measured with Al alone, in other stacks: +40 mV for each 10¹⁴/cm² (Suarez-Segovia et al., IEEE Electron Device Letters), and +0.12 V for 0.56 nm of its oxide (Zheng et al., IEEE Transactions on Electron Devices, 2022). No measured shift was compared for Sn.", "limits": "There is no silicon channel, gate metal or fixed charge, and the layer was put at the interface by hand. The potentials have no explicit long-range electrostatics. PET-MAD's energies favour large dipoles more than r²SCAN's do, so it probably exaggerates differences between layers. The slab's free faces can set its gap. The melt's height is fixed by an assumed volume for each oxide, which the added thickness mostly repeats.", "note": "This is one small glass. Its step scatters from glass to glass by 0.6 to 1.2 V, depending on the layer, so only the mean of many is a prediction. A state's shares are as the DFT code divides it among the atoms, and another division would give other shares.", "zero_of_the_shifts": "The blank only adds HfO₂ to HfO₂, which should shift nothing, yet its vacuum step lies 0.26 ± 0.05 V from that of the stack with no layer, for an unknown cause. So the zero of these shifts is unsure by about that much, and those from the blank were mostly more negative than the measured ones.", "threshold_shift_of_all_cells_V": {"mean": 0.015, "standard_error": 0.067, "cells": 117, "mean_from_the_stack_with_no_layer": 0.282}, "left_out_of_the_mean_because": "the gap was under 0.2 eV", "r2SCAN": {"vacuum_step_hafnia_less_silica_eV": -1.891, "slab_gap_eV": 0.013, "highest_filled_state_shares": {"O": 0.96, "Si": 0.02, "Hf": 0.01, "Sn": 0.0, "Al": 0.0}, "lowest_empty_state_shares": {"O": 0.93, "Si": 0.0, "Hf": 0.03, "Sn": 0.03, "Al": 0.0}, "threshold_shift_V": 0.893, "largest_force_left_eV_per_angstrom": 0.119, "dopants": {"Al": {"effective_coordination_number": 3.94, "oxygen_bond_angstrom": 1.769, "share_of_its_oxygens_on_Si": 0.29, "share_of_its_oxygens_on_Hf": 0.57}, "Sn": {"effective_coordination_number": 4.85, "oxygen_bond_angstrom": 2.05, "share_of_its_oxygens_on_Si": 0.33, "share_of_its_oxygens_on_Hf": 0.62}}, "Si_O_Si_bridges": 41, "oxygens_on_one_Si": 14, "O_O_bonds": 0}, "structure_from_the_learned_potentials": {"cell_angstrom": [10.5, 10.5, 29.0], "elements": "O O Si Si Si Si O Si O O O Si O O O O O O O O Si Si Si Si O O O O O O O Si O O O O O O Si O Si O O O Si Si Si Si O O Si Si Si O O O Si O O O O O O Si Si Si O O O O O O Hf O O O Hf O Hf O O Hf Hf O Hf O O O O Hf O Hf Hf O O O O O O O O O O O O O O O O Hf O O Hf Hf O Hf O O O O Hf Hf Hf O Hf Hf Hf Hf O O O O O O Hf O O O O Hf Hf O O Hf Sn O Sn Al O Sn O O O O O Sn O O Sn O Sn O O Al O O O", "tags": "01000011111001110101001001000010001001101101101111101111101100010011000011211122222122212221112211222121211111121222211212121221121122211211212111111111111111111111111", "positions_angstrom": [[1.488, 1.186, 6.876], [3.756, 1.242, 10.141], [5.208, 3.607, 6.22], [2.001, 6.512, 8.441], [0.108, 1.765, 7.57], [2.524, 10.424, 6.65], [7.948, 5.561, 11.165], [9.367, 10.196, 14.386], [3.479, 3.277, 11.581], [0.345, 10.136, 13.601], [8.102, 0.054, 13.486], [10.142, 4.735, 7.87], [2.964, 9.984, 8.169], [10.201, 8.566, 9.524], [4.739, 9.359, 9.956], [2.468, 5.465, 16.805], [0.076, 7.246, 5.076], [5.854, 9.477, 12.371], [6.92, 10.474, 6.088], [3.458, 8.381, 12.078], [5.449, 0.636, 6.422], [6.545, 5.991, 6.362], [4.252, 4.693, 11.689], [3.738, 6.014, 6.085], [5.057, 3.62, 7.836], [6.758, 3.78, 9.658], [7.717, 6.801, 5.606], [5.443, 2.107, 5.743], [2.614, 6.814, 5.252], [1.752, 9.341, 5.718], [2.089, 7.377, 9.787], [5.653, 4.68, 8.9], [9.348, 0.839, 7.061], [1.266, 7.563, 7.445], [8.835, 0.231, 10.37], [9.539, 5.99, 7.05], [3.376, 6.123, 7.67], [3.129, 5.605, 12.354], [8.157, 4.228, 10.29], [9.103, 8.836, 6.191], [4.912, 8.595, 11.418], [0.067, 1.797, 9.187], [10.342, 3.314, 7.09], [9.514, 0.933, 15.523], [7.424, 7.053, 11.621], [9.23, 7.217, 6.006], [3.762, 1.71, 11.731], [3.859, 8.728, 15.577], [4.633, 5.096, 10.104], [9.168, 4.555, 9.099], [9.669, 1.605, 10.557], [4.172, 0.146, 9.048], [0.939, 8.284, 10.549], [8.034, 7.328, 13.078], [7.938, 8.2, 10.601], [1.325, 9.777, 11.061], [1.12, 0.304, 12.299], [7.96, 9.428, 8.286], [0.168, 1.509, 11.806], [2.615, 8.874, 16.677], [6.523, 4.466, 5.794], [3.907, 4.44, 5.657], [3.986, 0.092, 5.903], [8.723, 9.248, 9.716], [1.427, 7.761, 5.828], [8.323, 10.082, 6.859], [5.108, 1.53, 12.578], [5.566, 4.56, 12.662], [5.176, 6.732, 5.895], [1.083, 5.178, 8.481], [6.45, 5.825, 8.012], [5.37, 0.556, 8.042], [9.413, 4.56, 18.206], [0.647, 6.815, 14.464], [7.6, 4.267, 22.101], [2.201, 2.896, 19.998], [2.317, 9.837, 18.48], [9.38, 5.698, 20.214], [7.601, 8.048, 23.48], [0.605, 6.801, 21.899], [4.1, 4.273, 22.111], [5.851, 5.384, 22.384], [4.099, 8.051, 23.486], [9.372, 8.212, 20.123], [5.851, 0.14, 22.393], [0.601, 4.272, 22.11], [9.35, 1.502, 23.873], [4.87, 6.133, 18.062], [2.35, 1.507, 23.88], [4.1, 2.803, 23.504], [5.851, 1.504, 23.871], [9.433, 9.599, 18.656], [7.62, 7.053, 19.721], [8.158, 0.568, 18.116], [2.351, 9.199, 23.917], [2.35, 3.952, 23.924], [3.118, 7.443, 14.824], [2.306, 0.392, 20.315], [9.347, 3.947, 23.922], [0.603, 9.526, 22.101], [4.093, 1.554, 21.917], [5.833, 0.487, 20.276], [2.349, 6.757, 23.864], [8.414, 4.715, 14.203], [7.599, 1.549, 21.915], [9.206, 2.969, 19.586], [5.854, 5.587, 20.297], [5.845, 2.991, 20.14], [8.752, 2.881, 10.962], [5.829, 4.289, 18.573], [0.507, 8.288, 18.078], [4.088, 6.802, 21.9], [6.04, 0.253, 13.811], [0.602, 8.049, 23.485], [5.853, 9.195, 23.912], [2.351, 0.145, 22.398], [7.601, 9.522, 22.094], [5.939, 8.139, 19.911], [7.926, 8.368, 17.988], [4.099, 9.526, 22.101], [1.265, 6.929, 16.431], [0.6, 2.802, 23.505], [4.077, 1.763, 19.776], [9.352, 6.752, 23.852], [0.47, 1.865, 19.737], [9.35, 5.383, 22.384], [2.35, 5.389, 22.389], [4.344, 7.061, 19.81], [9.87, 5.993, 16.441], [5.854, 3.949, 23.923], [7.584, 5.474, 18.321], [9.083, 8.818, 15.314], [5.849, 6.755, 23.851], [0.602, 1.554, 21.918], [7.6, 2.8, 23.501], [2.498, 5.666, 20.173], [9.343, 0.412, 20.302], [9.349, 9.192, 23.91], [2.59, 8.172, 19.633], [0.638, 7.081, 19.838], [9.352, 0.139, 22.394], [3.819, 0.548, 18.232], [7.599, 6.796, 21.897], [7.416, 1.649, 19.747], [8.98, 6.594, 14.677], [5.163, 8.134, 16.364], [6.551, 4.136, 14.304], [5.673, 6.45, 16.461], [5.794, 7.181, 11.408], [0.207, 2.815, 15.67], [8.933, 3.256, 16.646], [4.025, 3.408, 18.346], [2.562, 0.97, 12.575], [6.749, 2.594, 17.915], [0.718, 3.183, 17.906], [2.29, 4.376, 18.508], [5.675, 4.776, 15.969], [0.615, 7.424, 11.868], [7.688, 1.586, 16.418], [0.58, 0.409, 18.304], [2.206, 7.156, 13.048], [7.23, 7.012, 15.746], [6.83, 10.309, 15.852], [7.383, 8.694, 16.302], [4.333, 9.976, 14.718], [0.626, 5.698, 18.448], [6.652, 2.213, 14.776]]}, "structure_after_r2SCAN": {"cell_angstrom": [10.5, 10.5, 29.0], "elements": "O O Si Si Si Si O Si O O O Si O O O O O O O O Si Si Si Si O O O O O O O Si O O O O O O Si O Si O O O Si Si Si Si O O Si Si Si O O O Si O O O O O O Si Si Si O O O O O O Hf O O O Hf O Hf O O Hf Hf O Hf O O O O Hf O Hf Hf O O O O O O O O O O O O O O O O Hf O O Hf Hf O Hf O O O O Hf Hf Hf O Hf Hf Hf Hf O O O O O O Hf O O O O Hf Hf O O Hf Sn O Sn Al O Sn O O O O O Sn O O Sn O Sn O O Al O O O", "tags": "01000011111001110101001001000010001001101101101111101111101100010011000011211122222122212221112211222121211111121222211212121221121122211211212111111111111111111111111", "positions_angstrom": [[1.488, 1.186, 6.876], [3.821, 1.28, 10.117], [5.208, 3.607, 6.22], [2.001, 6.512, 8.441], [0.108, 1.765, 7.57], [2.524, 10.424, 6.65], [8.002, 5.556, 11.179], [9.655, 10.231, 14.206], [3.596, 3.308, 11.604], [0.607, 10.097, 13.441], [8.358, 0.061, 13.338], [10.142, 4.735, 7.87], [2.964, 9.984, 8.169], [10.293, 8.747, 9.394], [4.777, 9.367, 9.917], [2.864, 5.776, 16.552], [0.076, 7.246, 5.076], [6.013, 9.564, 12.212], [6.92, 10.474, 6.088], [3.585, 8.423, 12.06], [5.449, 0.636, 6.422], [6.545, 5.991, 6.362], [4.3, 4.758, 11.666], [3.738, 6.014, 6.085], [5.057, 3.62, 7.836], [6.739, 3.792, 9.713], [7.717, 6.801, 5.606], [5.443, 2.107, 5.743], [2.614, 6.814, 5.252], [1.752, 9.341, 5.718], [2.138, 7.41, 9.766], [5.653, 4.68, 8.9], [9.348, 0.839, 7.061], [1.266, 7.563, 7.445], [8.852, 0.263, 10.38], [9.539, 5.99, 7.05], [3.376, 6.123, 7.67], [3.14, 5.628, 12.329], [8.17, 4.217, 10.292], [9.103, 8.836, 6.191], [5.004, 8.63, 11.352], [0.084, 1.81, 9.187], [10.342, 3.314, 7.09], [9.829, 0.972, 15.321], [7.544, 7.073, 11.565], [9.23, 7.217, 6.006], [3.908, 1.748, 11.68], [3.947, 8.938, 15.275], [4.641, 5.168, 10.093], [9.156, 4.54, 9.09], [9.707, 1.628, 10.554], [4.172, 0.146, 9.048], [1.01, 8.422, 10.405], [8.099, 7.39, 13.038], [8.106, 8.173, 10.545], [1.544, 9.878, 10.894], [1.31, 0.356, 12.16], [7.96, 9.428, 8.286], [0.27, 1.521, 11.762], [2.811, 9.25, 16.416], [6.523, 4.466, 5.794], [3.907, 4.44, 5.657], [3.986, 0.092, 5.903], [8.784, 9.304, 9.667], [1.427, 7.761, 5.828], [8.323, 10.082, 6.859], [5.328, 1.555, 12.418], [5.616, 4.671, 12.64], [5.176, 6.732, 5.895], [1.083, 5.178, 8.481], [6.45, 5.825, 8.012], [5.37, 0.556, 8.042], [9.856, 4.787, 17.929], [0.746, 6.77, 14.266], [8.08, 4.55, 21.879], [2.673, 3.214, 19.788], [2.756, 10.12, 18.232], [9.857, 5.969, 19.969], [8.081, 8.331, 23.258], [1.086, 7.084, 21.677], [4.581, 4.556, 21.889], [6.331, 5.666, 22.162], [4.579, 8.334, 23.264], [9.837, 8.482, 19.963], [6.331, 0.422, 22.171], [1.081, 4.555, 21.888], [9.83, 1.785, 23.651], [5.269, 6.367, 17.888], [2.83, 1.79, 23.658], [4.58, 3.086, 23.282], [6.331, 1.787, 23.649], [9.891, 9.841, 18.485], [8.104, 7.273, 19.518], [8.582, 0.78, 17.917], [2.831, 9.482, 23.695], [2.83, 4.234, 23.702], [2.983, 7.766, 14.598], [2.745, 0.706, 20.07], [9.827, 4.23, 23.7], [1.083, 9.809, 21.879], [4.573, 1.836, 21.695], [6.294, 0.811, 20.016], [2.829, 7.039, 23.642], [8.564, 4.791, 14.087], [8.079, 1.832, 21.693], [9.679, 3.217, 19.374], [6.325, 5.83, 20.067], [6.333, 3.266, 19.94], [8.778, 2.886, 10.995], [6.281, 4.544, 18.316], [0.882, 8.497, 17.876], [4.569, 7.085, 21.678], [6.313, 0.34, 13.699], [1.082, 8.332, 23.263], [6.333, 9.478, 23.69], [2.831, 0.428, 22.176], [8.081, 9.805, 21.872], [6.392, 8.361, 19.742], [8.39, 8.586, 17.843], [4.579, 9.809, 21.879], [1.515, 7.136, 16.201], [1.08, 3.085, 23.283], [4.489, 2.035, 19.54], [9.832, 7.035, 23.63], [0.976, 2.132, 19.544], [9.831, 5.666, 22.162], [2.83, 5.672, 22.167], [4.736, 7.323, 19.611], [10.121, 6.175, 16.322], [6.334, 4.232, 23.701], [8.042, 5.663, 18.14], [9.433, 8.882, 15.163], [6.329, 7.038, 23.629], [1.082, 1.837, 21.696], [8.081, 3.083, 23.279], [2.971, 5.959, 19.928], [9.816, 0.697, 20.079], [9.829, 9.475, 23.688], [3.055, 8.468, 19.37], [1.068, 7.318, 19.618], [9.832, 0.422, 22.172], [4.258, 0.817, 17.997], [8.079, 7.078, 21.675], [7.987, 1.95, 19.525], [9.17, 6.64, 14.546], [5.162, 8.164, 15.962], [6.716, 4.221, 14.169], [5.882, 6.642, 16.228], [5.906, 7.24, 11.379], [0.742, 2.636, 15.668], [9.445, 3.318, 16.422], [4.473, 3.65, 18.125], [2.728, 1.013, 12.534], [7.22, 2.835, 17.698], [1.207, 3.411, 17.705], [2.763, 4.669, 18.259], [5.976, 4.93, 15.86], [0.599, 7.621, 11.746], [8.064, 1.728, 16.209], [1.012, 0.69, 18.061], [2.194, 7.221, 12.842], [7.487, 7.211, 15.69], [7.152, 10.41, 15.726], [7.868, 8.859, 16.169], [4.562, 10.177, 14.488], [1.074, 5.924, 18.212], [6.904, 2.298, 14.624]]}, "run_times": ["melt and quench of 2 cells with the learned potential PET-MAD, 64 runs (167 atoms): 3,048 to 6,376 s each on 4 vCPUs (AMD EPYC, Intel Xeon).", "r²SCAN relaxation, 128 runs (167 atoms): 121 to 1,069 s each on 16 vCPUs (AMD EPYC, Intel Xeon).", "HSE06 single point, 2 runs (167 atoms): 649 to 962 s each on 16 vCPUs (Intel Xeon)."]}